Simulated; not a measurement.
{"formula": "SrGaAsO", "space_group": "P6_3mc", "property": "spontaneous polarisation and its reversal", "method": {"name": "r²SCAN, with a search for a non-polar structure from which the Berry phase could be followed, at 0 K", "program": "The DFT code, with our own scripts for that search", "known_error": "The error of these figures isn't known, since our tests against measurement counted no such run."}, "notes": ["References were sought only in the crystal's primitive cell. An antipolar order that needs a larger cell wasn't tried, and could lie far lower, even below the crystal.", "The search can miss a real ferroelectric, as in our tests it did NaNO₂, which reverses by turning its groups.", "The remaining notes are on the crystal's structure and ground state.", "The gap in r²SCAN is typically 20 to 30% too narrow, by our tests."], "caution": "Some of these results are doubtful; see the notes after them.", "values": {"spontaneous_polarisation_μC_per_cm2": null, "switching_barrier_upper_bound_meV_per_atom": null, "polar_well_depth_upper_bound_meV_per_atom": null, "ideal_switching_field_upper_bound_MV_per_cm": null}, "structure": {"cell": {"a": 4.024, "c": 11.828}, "sites": [["Sr", "2b", "1/3", "2/3", 0], ["Ga", "2a", 0, 0, 0.2206], ["As", "2b", "1/3", "2/3", 0.2951], ["O", "2a", 0, 0, 0.0636]], "relaxed_in": "r²SCAN", "starting_structure": "a calculated one from the Alexandria database"}, "ground_state": {"method": "r²SCAN", "program": "dft", "energy_above_hull_meV_per_atom": 0, "magnetic_order": "none"}, "notes_on_the_results": {"notes": ["This run failed a check, so its figures are only in these notes, as calculated, and aren't given as values. The non-polar structure that was found is so distant that, without a firm path to it, it says little of the polar well.", "No polarisation or barrier is given. The reference is a non-polar structure halfway to the reversed crystal, but it has no gap, or one under 0.15 eV, in r²SCAN (whose gaps are usually too narrow). Each atom is taken straight to a nearby place of its kind in the reversed copy, so routes on which a group turns far, and most on which layers slide, aren't tried.", "Relaxed with its symmetry held, the reference has space group C2/c, and came out 754 meV per atom above the crystal.", "With its own axes and origin, it has a = 4.031 Å, b = 7.996 Å, c = 11.116 Å and beta = 95.89°, with Sr at 4c (0.25, 0.25, 0), Ga at 4e (0, 0.9973, 0.25), As at 4e (0, 0.3186, 0.25) and O at 4a (0, 0, 0).", "Another reference, in space group C2/c, lies 875 meV per atom above the crystal. It gives no polarisation, since it has no gap, or one under 0.15 eV, in r²SCAN (whose gaps are usually too narrow).", "The reference lies so high that it says little of how firmly the crystal is polar, and no depth is given for the polar well.", "The search found only far references, which take a large shear, or a shift of over 1.2 Å for some atom or 0.56 Å as a root mean square. A real crystal may well not switch by so long a route."]}, "run_times": {"this_property": ["The learned potential PET-OMat, screening of polarisation-switching paths (8 atoms, 2 paths): 12 s on 4 vCPUs (Intel Xeon).", "r²SCAN relaxation, 2 runs (8 atoms, 60 k-points): 29 s (13 steps) and 57 s (10 steps) on 4 vCPUs (Intel Xeon).", "r²SCAN relaxation, 3 runs (8 atoms): from 12 s (240 k-points, 5 steps) to 24 s (588 k-points, 8 steps) on 16 vCPUs (AMD EPYC), summing to 51 s.", "r²SCAN single point, 2 runs (8 atoms): 10 s (576 k-points) and 13 s (588 k-points) on 16 vCPUs (AMD EPYC).", "Together these used 26 vCPU-minutes."]}}